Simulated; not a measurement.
{"formula": "FeB2", "space_group": "Pnma", "property": "lattice thermal conductivity", "of": {"temperature_K": 600}, "method": {"name": "the phonons' Boltzmann equation with three-phonon, four-phonon and isotope scattering, and wave-like tunnelling between branches, on forces from r²SCAN", "program": "The DFT code, phono3py 4.13 and FourPhonon 1.3, with our own scripts for the force constants", "known_error": "In our test of r²SCAN near 300 K on 44 crystals that are bonded in three dimensions, it lay typically 13% above single crystals' measured values and 50% above polycrystals', and one in ten was off by a factor of 2."}, "notes": ["The conductivity is a mean over directions, for the perfect lattice as it is at 0 K, whether or not that survives to this temperature.", "The force constants were fitted to the forces in 118 randomly displaced supercells, with Born charges found by perturbation theory with r²SCAN.", "The strongest bonds set the cubic forces' share, which says little of a loosely held atom.", "The carriers' medians are weighted by the heat that each mode carries, and that of the free path needn't be the product of the other two. These medians follow whichever modes still carry the heat, so more scattering can raise them.", "Branches are counted from the lowest at each wavevector.", "The phonons' mesh has 891 wavevectors, and a listed mode's share of the heat is that of all its equivalent wavevectors together. The modes nearest Γ also stand for the longer waves that the mesh misses, so their shares, and those of the lowest frequencies, depend on the mesh.", "Tunnelling between branches is in the conductivity, and is left out of the shares of the heat and of the medians.", "The grains' walls are taken to scatter every phonon. The values by axis within one grain include tunnelling.", "Wavevectors q are in the reciprocal axes of the conventional cell.", "The remaining notes are on the crystal's structure and ground state.", "r²SCAN puts the magnetic metals Cr, Fe and Co too low in energy beside many of their compounds, so one that has been made can seem unstable, most of all where that element is among its competing phases.", "In an intermetallic compound, boride, carbide or silicide of a transition metal, the gap in r²SCAN can be too wide as well as too narrow."], "values": {"conductivity_W_per_m_K": 22, "conductivity_by_axis_W_per_m_K": {"a": 21, "b": 24, "c": 21}, "isotopically_pure_conductivity_W_per_m_K": 22, "conductivity_in_100_nm_grains_W_per_m_K": 15, "conductivity_by_axis_within_one_100_nm_grain_W_per_m_K": {"a": 14, "b": 16, "c": 15}, "frequency_below_which_heat_is_carried_in_100_nm_grains_cm-1": {"50%": 210, "90%": 354}, "percent_of_heat_by_the_lowest_three_branches_in_100_nm_grains": 70, "lattice_thermal_diffusivity_mm2_per_s": 4.2, "isochoric_heat_capacity_MJ_per_m3_K": 5.14, "heat_carriers": {"median_free_path_nm": 27, "median_speed_km_per_s": 5.9, "median_lifetime_ps": 4.2, "percent_of_heat_capacity_that_carries_half_the_heat": 1.1}, "frequency_below_which_heat_is_carried_cm-1": {"50%": 173, "90%": 327}, "percent_of_heat_by_frequency_cm-1": {"0 to 50": 5, "50 to 100": 21, "100 to 150": 18, "150 to 200": 16, "200 to 250": 15, "250 to 300": 12, "300 to 350": 6, "350 to 400": 4, "over 400": 3}, "percent_of_heat_by_branch": {"1": 25, "2": 28, "3": 25, "4": 4, "5": 5, "6": 2, "7 to 36": 10}, "modes_that_carry_the_most_heat": [{"branch": 3, "at": "q = (0, 1/9, 0)", "equivalent_wavevectors": 2, "frequency_cm-1": 87, "speed_km_per_s": 11, "lifetime_ps": 22, "percent_of_heat": 2.5}, {"branch": 3, "at": "q = (1/9, 0, 0)", "equivalent_wavevectors": 2, "frequency_cm-1": 79, "speed_km_per_s": 10, "lifetime_ps": 24, "percent_of_heat": 2.2}, {"branch": 3, "at": "q = (0, 0, 1/11)", "equivalent_wavevectors": 2, "frequency_cm-1": 81, "speed_km_per_s": 9.8, "lifetime_ps": 20, "percent_of_heat": 1.9}, {"branch": 3, "at": "q = (1/9, 1/9, 1/11)", "equivalent_wavevectors": 8, "frequency_cm-1": 140, "speed_km_per_s": 9.7, "lifetime_ps": 6.9, "percent_of_heat": 1.9}, {"branch": 3, "at": "q = (0, 1/9, 1/11)", "equivalent_wavevectors": 4, "frequency_cm-1": 119, "speed_km_per_s": 10, "lifetime_ps": 9.4, "percent_of_heat": 1.6}, {"branch": 1, "at": "q = (1/9, 1/9, 1/11)", "equivalent_wavevectors": 8, "frequency_cm-1": 86, "speed_km_per_s": 6.2, "lifetime_ps": 14, "percent_of_heat": 1.6}, {"branch": 3, "at": "q = (1/9, 0, 1/11)", "equivalent_wavevectors": 4, "frequency_cm-1": 111, "speed_km_per_s": 9.5, "lifetime_ps": 10, "percent_of_heat": 1.5}, {"branch": 2, "at": "q = (1/9, 0, 0)", "equivalent_wavevectors": 2, "frequency_cm-1": 48, "speed_km_per_s": 6.2, "lifetime_ps": 43, "percent_of_heat": 1.5}], "heat_capacity_weighted_anharmonic_linewidth_percent_of_frequency": 1.1, "cubic_forces_at_classical_thermal_displacements_percent_of_harmonic": 18, "four_phonon_percent_of_heat_carrying_phonons_scattering": 5, "tunnelling_percent_of_conductivity": 2}, "structure": {"cell": {"a": 4.788, "b": 4.775, "c": 3.714}, "sites": [["Fe", "4c", 0.0194, 0.25, 0.1248], ["B", "8d", 0.1615, 0.0687, 0.607]], "relaxed_in": "r²SCAN", "starting_structure": "a calculated one from the Materials Project"}, "ground_state": {"method": "r²SCAN", "program": "dft", "energy_above_hull_meV_per_atom": 40, "magnetic_order": "none"}, "notes_on_the_results": {"notes": ["The conductivity would be 6% higher without four-phonon scattering, and unchanged in the relaxation-time approximation.", "Our own correction for the longest sound waves, which phono3py's mesh samples poorly, gives 12% of the conductivity.", "By the fitted force constants, the lowest optical mode at Γ is 248 cm⁻¹, moving the atoms mostly along b, with 95% of its kinetic energy on Fe; and the lowest mode of the waves that double the cell, at q = (1/2, 0, 0), is 189 cm⁻¹, moving the atoms mostly along c, with 71% of its kinetic energy on Fe and 29% on B. A mode can be low because its atoms are heavy, so these shares needn't show which atom is held most loosely.", "A separate calculation of its harmonic spectrum, by frozen waves, found no imaginary mode at its own wavevectors."]}, "run_times": {"this_property": ["Drawing of randomly displaced supercells: 2 s on 4 vCPUs (Intel Xeon).", "r²SCAN single point, 88 runs: from 10 s (36 atoms, 3×3×3 k-mesh) to 91 s (60 atoms, 15 k-points) on 4 vCPUs, summing to 43 min.", "r²SCAN single point, 34 runs: from 5 s (48 atoms, 18 k-points) to 21 s (60 atoms, 15 k-points) on 16 vCPUs, summing to 5.2 min.", "r²SCAN DFPT permittivity and Born charges with their ground state (12 atoms, 432 k-points, further k-points of its own for the field's response): 47 s on 16 vCPUs (Intel Xeon).", "phono3py and FourPhonon, phonon Boltzmann transport with three-phonon scattering and randomly sampled four-phonon processes, after a fit of force constants to given forces (12 atoms, 891 three-phonon q-points): 5.6 min on 16 vCPUs (AMD EPYC).", "Together these used 6.0 vCPU-hours."]}}